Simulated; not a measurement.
{"formula": "Ba2Ag2CoO2Se2", "space_group": "I4/mmm", "property": "band gap", "method": {"name": "HSE06, without phonons or spin–orbit coupling", "program": "dft", "known_error": "In our tests on 44 magnetic insulators of 3d metals, HSE06 missed the measured gap, mostly an edge of absorption, by 0.7 eV on average, and was usually too wide."}, "notes": ["Whether the gap is direct is judged in the zone of the magnetic cell, which is twice as large as the crystal's primitive cell and folds its bands.", "The remaining notes are on the crystal's structure and ground state.", "r²SCAN can choose the wrong magnetic order, or give one to a crystal that really has none."], "caution": "The crystal's structure or ground state is in some doubt; see the notes after the results.", "structure": {"cell": {"a": 4.169, "c": 20.763}, "sites": [["Ag", "4d", 0, 0.5, 0.25], ["Ba", "4e", 0, 0, 0.4133], ["Co", "2a", 0, 0, 0], ["O", "4c", 0, 0.5, 0], ["Se", "4e", 0, 0, 0.1625]], "relaxed_in": "r²SCAN", "starting_structure": "a measured one from the Crystallography Open Database"}, "values": {"band_gap_eV": 1.89, "gap_type": "direct", "least_direct_gap_eV": 1.89}, "measured": ["Measured: band gap 1.49 eV (optical)."], "ground_state": {"method": "r²SCAN", "program": "dft", "energy_above_hull_meV_per_atom": 60, "band_gap_eV": 1.2, "magnetic_order": "antiferromagnetic"}, "notes_on_the_results": {"notes": ["HSE06 was started in more than one way, since it can stay in whichever state of an open shell it begins with.", "The run that is given began from a filling of the orbitals that a search in PBEsol+U had found, with a U on the d or f orbitals in its semilocal first stage alone.", "It ends 2.4 meV per atom below the state that HSE06 reaches from r²SCAN's moments alone, on the same structure.", "The remaining notes are on the crystal's structure and ground state.", "In its magnetic order, a distortion strains the crystal by up to 0.6%, which is averaged out in the structure that is given."]}, "run_times": {"this_property": ["HSE06 single point with band energies, 2 runs (18 atoms, 20 k-points, bands at 2 k-points, spin-polarised): 3.5 to 9.2 min each on 16 vCPUs.", "PBEsol+U single point (18 atoms, 15 k-points, spin-polarised): 43 s on 4 vCPUs (Intel Xeon).", "PBEsol+U single point (18 atoms, 15 k-points, spin-polarised): 22 s on 16 vCPUs (Intel Xeon).", "PBEsol+U search for the lowest filling of the orbitals (18 atoms, 15 k-points, spin-polarised, light settings): 2.4 min on 4 vCPUs (Intel Xeon).", "Together these used 3.7 vCPU-hours."]}}